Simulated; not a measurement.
{"formula": "Ca3Fe2Si3O12", "space_group": "Ia-3d", "property": "relaxed structure and ground state", "method": {"name": "r²SCAN+rVV10", "program": "dft", "in_general": "The crystal is relaxed with density functional theory in a plane-wave PAW code, using r²SCAN+rVV10, with spin. That is r²SCAN, a meta-GGA functional, with the nonlocal rVV10 term for dispersion forces. DFT starts from a learned potential's guess (PET-MAD or PET-OMat) where that lies near the starting structure, and from the starting structure too where the guess goes far. A few collinear magnetic orders are tried wherever a moment survives, and the relaxation keeps the starting symmetry unless such an order lowers it. All this is at 0 K, for perfectly ordered crystals, without zero-point energy, spin–orbit coupling or a Hubbard U."}, "values": {"volume_Å3_per_atom": 10.88, "density_g_per_cm3": 3.88, "formation_energy_eV_per_atom": -2.941, "cohesive_energy_eV_per_atom": 6.2, "band_gap_eV": 1.97, "least_direct_gap_eV": 2.0, "magnetic_order": "antiferromagnetic", "net_spin_moment_μB_per_formula_unit": 0.0, "largest_atomic_spin_moment_μB": 3.98}, "structure": {"cell": {"a": 12.03}, "sites": [["Ca", "24c", 0.125, 0, 0.25], ["Fe", "16a", 0, 0, 0], ["Si", "24d", 0.375, 0, 0.25], ["O", "96h", 0.0394, 0.0495, 0.6556]], "relaxed_in": "r²SCAN+rVV10", "starting_structure": "a measured one from the Crystallography Open Database", "before_relaxation": {"space_group": "Ia-3d", "cell": {"a": 12.064}, "sites": [["Ca", "24c", 0.125, 0, 0.25], ["Fe", "16a", 0, 0, 0], ["Si", "24d", 0.375, 0, 0.25], ["O", "96h", 0.0393, 0.0486, 0.6554]]}}, "measured": ["Measured at an unlisted temperature: a = 12.064 Å (Pilati et al., Acta Crystallographica B, 1996; COD 2101484). The relaxed volume is 0.8% smaller. In the measured cell, the relaxed fractional coordinates put every atom within 0.02 Å of its measured place."], "notes_on_the_results": {"notes": ["Relaxed Ca₃Fe₂Si₃O₁₂: space group Ia-3d, 80 atoms in the primitive cell, 10.88 Å³ per atom, 3.88 g/cm³", "Neighbours: Ca has 8 O (4 at 2.36 and 4 at 2.49 Å). Fe has 6 O at 2.02 Å [FeO₆ octahedron]. Si has 4 O at 1.64 Å [SiO₄ tetrahedron, angles 103 to 113°]. O has 1 Si at 1.64 Å, 1 Fe at 2.02 Å (Si–O–Fe 133°) and 2 Ca at 2.36 and 2.49 Å. The shortest Ca–Si distance is 3.01 Å, Ca–Fe 3.36 Å, Fe–Si 3.36 Å, Ca–Ca 3.68 Å and Si–Si 3.68 Å.", "Formation energy: −2.941 eV per atom, from fcc Ca (space group Fm-3m), ferromagnetic bcc Fe (space group Im-3m), Si (space group Fd-3m) and O₂ molecules.", "Magnetism: antiferromagnetic, with no net moment. Spins are opposed in half of the Fe–Fe pairs at 5.21 Å and in all at 6.01 Å. The spins form (111) layers 1.7 Å apart, two up and two down. The moments within atomic spheres, whose radii are about 0.4 of each atom's shortest bond and so grow with it, are Fe ±3.98, O ±0.09 μB.", "This is the lowest state found from 16 collinear starts. On the structure relaxed from parallel spins, rougher runs with fewer k-points give the states these energies in meV per Fe, by the share of Fe–Fe pairs that are opposed: this order (half at 5.21 Å and all at 6.01 Å), −12.6; half at 5.21 Å and 2/3 at 6.01 Å, −10.4; 5/8 at 5.21 Å and half at 6.01 Å, −10.2; half at 5.21 Å and 7/12 at 6.01 Å, −9.5; all at 5.21 Å and none at 6.01 Å, −9.4; parallel, 0. With the full k-points, and relaxed only where that promised a gain, this state lies 12.6 meV per Fe below parallel spins. This order promised next to none, so its structure is the one to which the parallel start relaxed. The list leaves out further states, from −9.0 up.", "Band gap (r²SCAN+rVV10): 1.97 eV, indirect. The least direct gap is 2.00 eV. That is in the zone of the magnetic cell, which is twice as large as the crystal's primitive cell and folds its bands."]}, "run_times": {"this_calculation": ["The learned potential PET-OMat, first guess at the structure, which DFT may not use (80 atoms): 8 s on 4 vCPUs (Intel Xeon).", "r²SCAN+rVV10 single point, 19 runs (spin-polarised): from 12 s (80 atoms, 2×2×2 k-mesh, light settings) to 2.1 min (80 atoms, 4×4×4 k-mesh) on 16 vCPUs, summing to 11 min.", "r²SCAN+rVV10 single point (80 atoms, 2×2×2 k-mesh, light settings): 18 s on 4 vCPUs (AMD EPYC).", "r²SCAN+rVV10 relaxation (80 atoms, 3×3×3 k-mesh, spin-polarised, 5 steps): 35 s on 16 vCPUs (AMD EPYC).", "r²SCAN+rVV10 single point with band energies, 3 runs (160 atoms, 32 k-points, spin-polarised): from 2.2 min (bands at 6 k-points) to 3.0 min (bands at 4 k-points) on 16 vCPUs (AMD EPYC), summing to 7.5 min.", "Together these used 5.0 vCPU-hours."]}}